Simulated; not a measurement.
{"formula": "C6H5CuOS", "space_group": "P2_12_12_1", "property": "relaxed structure and formation energy", "method": {"name": "r²SCAN+rVV10", "program": "dft", "known_error": "On molecular and organic crystals with hydrogen in our tests, none with a Hubbard U, it put 14 formation energies 0.1 eV per atom below their measured enthalpies, and made volumes 5% too small, on average. Its competing phases and elements may have used any of our builds. Put on one zero, their energies agreed within 0.13 meV per atom in nine of ten, but about one magnetic run in fifty ended in another state."}, "notes": ["The hull is built from a list of measured and predicted phases of these elements, in the same method. Most of those were relaxed by a learned potential and then loosely by DFT, which in a few left the potential's cell as it was.", "In our tests the cohesive energies of 22 transition metals missed by 0.4 eV per atom on average, and a compound carries its elements' errors in proportion.", "The formation energy leaves out zero-point energy, which matters with so much hydrogen.", "An organic compound can lie far above the hull and still keep, since its bonds change only over high barriers.", "The groups are judged by their atoms' distances, and leave out bonds to metals.", "A label such as H1 counts that element's sites, in the structure's order.", "The formation energy is relative to fcc Cu, H₂ molecules, graphite, O₂ molecules and orthorhombic S₈.", "r²SCAN+rVV10 puts Cu's and Ag's filled d levels too high, so such a compound's gap is typically 0.6 to 1.1 eV too narrow, and can close."], "caution": "Some of these results are doubtful; see the notes after them.", "values": {"formation_energy_eV_per_atom": -0.132, "energy_above_hull_meV_per_atom": 207, "cohesive_energy_eV_per_atom": 4.99, "band_gap_eV": 1.43, "gap_is_direct": true, "least_direct_gap_eV": 1.43, "density_g_per_cm3": 2.21, "volume_Å3_per_atom": 10.12, "magnetic_order": "none", "covalent_groups_of_non_metals_per_formula_unit": {"C6H5OS": 1}, "dimensions_of_bonding": 2, "is_polar": false, "nearest_neighbours_Å": {"H–O": 1.01, "H–C": 1.08, "C–O": 1.38, "C–C": 1.39, "C–S": 1.78, "Cu–S": 2.21}, "neighbours": {"Cu": "3 S (1 at 2.21, 1 at 2.25 and 1 at 2.26 Å) [CuS₃ trigonal plane]", "H1, H2, H3 and H4": "1 C at 1.08 to 1.09 Å", "H5": "1 O at 1.01 Å, facing 1 O at 1.53 Å (O–H···O 174°)", "C1, C2, C3 and C4": "1 H at 1.08 to 1.09 Å and 2 C at 1.39 Å (C–C–C 119 to 121°)", "C5": "1 O at 1.38 Å and 2 C at 1.39 Å", "C6": "2 C at 1.39 Å (120° apart) and 1 S at 1.78 Å", "O": "1 H at 1.01 Å and 1 C at 1.38 Å", "S": "1 C at 1.78 Å and 3 Cu (1 at 2.21, 1 at 2.25 and 1 at 2.26 Å)"}, "shortest_distances_of_other_pairs_Å": {"Cu–Cu": 3.11}, "lowest_mixture_of_other_formulas": [{"formula": "C", "share_of_atoms": 0.375}, {"formula": "CH4", "space_group": "I-43m", "share_of_atoms": 0.268, "formation_energy_eV_per_atom": -0.258, "structure_is_from": "the Materials Project"}, {"formula": "H2O", "space_group": "R-3", "share_of_atoms": 0.214, "formation_energy_eV_per_atom": -1.067, "structure_is_from": "the Materials Project"}, {"formula": "CuS", "space_group": "R-3m", "share_of_atoms": 0.143, "formation_energy_eV_per_atom": -0.291, "structure_is_from": "our own calculations"}], "energy_above_that_mixture_meV_per_atom": 207}, "measured": ["The calculation began from the structure of COD 7105651 (doi:10.1039/c0cc02348e).", "Measured: volume 10.59 Å³/atom (diffraction)."], "structure": {"cell": {"a": 3.946, "b": 5.084, "c": 28.262}, "sites": [["Cu", "4a", 0.204, -0.1086, 0.264], ["H", "4a", 0.0515, 0.1972, 0.955], ["H", "4a", 0.0774, 1.0635, 0.87], ["H", "4a", 0.0279, 0.2694, 0.3322], ["H", "4a", 0.0474, 0.1352, 0.4168], ["H", "4a", 0.0641, 0.2109, 0.5023], ["C", "4a", 0.0871, 0.8114, 0.0938], ["C", "4a", 0.1001, 0.8862, 0.141], ["C", "4a", 0.0594, 0.7388, 0.6195], ["C", "4a", 0.0735, 0.8122, 0.5723], ["C", "4a", 0.2498, -0.0378, 0.0597], ["C", "4a", 0.276, 0.1127, 0.154], ["O", "4a", 0.2712, 0.1082, 0.5124], ["S", "4a", 0.2114, 0.7721, 0.7136]], "relaxed_in": "r²SCAN+rVV10", "before_relaxation": {"source": "a measured one from the Crystallography Open Database", "space_group": "P2_12_12_1", "cell": {"a": 4.001, "b": 5.125, "c": 28.915}, "sites": [["Cu", "4a", 0.2278, 0.0035, 0.2633], ["H", "4a", 0.0009, 0.1383, 0.949], ["H", "4a", 0.0189, 0.9748, 0.8727], ["H", "4a", 0.0441, 0.4073, 0.3287], ["H", "4a", 0.0591, 0.2436, 0.405], ["H", "4a", 0.0784, 0.1791, 0.5107], ["C", "4a", 0.0672, 0.898, 0.1019], ["C", "4a", 0.0684, 0.9991, 0.1469], ["C", "4a", 0.097, 0.6347, 0.6208], ["C", "4a", 0.0993, 0.7354, 0.5758], ["C", "4a", 0.2418, 0.0267, 0.0666], ["C", "4a", 0.2417, 0.2301, 0.1565], ["O", "4a", 0.2308, 0.0858, 0.5236], ["S", "4a", 0.2277, 0.6554, 0.7146]]}}, "notes_on_the_results": {"notes": ["DFT reaches this structure both by itself and after a learned potential has taken the relaxation's first steps. No distortion of lower symmetry was looked for, except any that an order of spins or orbitals brings, so the crystal may be unstable against one.", "The crystal's relaxation moved far from the starting structure.", "Through its 3 S, Cu shares corners with 6 Cu (Cu–S–Cu 89 to 124°). That count leaves out C and O.", "The strongest bonds, judged by their lengths, form layers, and the shortest contact between those is H–O at 1.53 Å. Between atoms other than H it is O–O at 2.54 Å.", "The CuS in the mixture lies 8 meV per atom below a measured form, which is in space group P6_3/mmc (COD 9009723).", "No moments survive from a start with parallel spins.", "The band gap is direct, at Γ."]}, "run_times": {"relaxation_and_ground_state": ["The learned potential PET-MAD, first guess at the structure, which DFT may not use (56 atoms): 41 s on 4 vCPUs (AMD EPYC).", "r²SCAN+rVV10 single point, 2 runs (56 atoms, spin-polarised): 26 s (20 k-points) and 30 s (24 k-points) on 16 vCPUs (AMD EPYC).", "r²SCAN+rVV10 relaxation, 5 runs (56 atoms): from 18 s (18 k-points, 4 steps) to 92 s (36 k-points, 15 steps) on 16 vCPUs (AMD EPYC), summing to 3.6 min.", "r²SCAN+rVV10 single point with band energies, 2 runs (56 atoms, 24 k-points): 17 s (bands at 8 k-points) and 39 s (bands at 48 k-points) on 16 vCPUs (AMD EPYC).", "Together these used 91 vCPU-minutes."]}}